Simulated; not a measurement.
{"film": "Ir", "face": "Ir(111)", "precursor": "Ir(MeCp)(chd)", "co_reactants": ["H2O"], "abbreviations": {"MeCpH": "1-methylcyclopentadiene, C6H8", "MeCp": "methylcyclopentadienyl, C6H7", "chd": "1,3-cyclohexadiene, C6H8", "C6H6": "benzene, C6H6"}, "about": "A calculated cycle of thermal atomic layer deposition (ALD), in growth on one face of the film itself, so it says nothing of nucleation on another material. Its values are calculated, and use a measurement only where they say so. The precursor and the process may never have been tried, and volatility wasn't calculated. * marks an adsorbed species, (g) a gas and (s) a solid. Formulas show which atoms are joined, and no multiple bonds.", "caveat": "In rev-vdW-DF2's tests of this slab with Cl, CO and an adatom, a finer k-mesh than the energies' moved an energy of adsorption by up to 0.02 eV (1.0%), a wider cell (where the site was the same) by 0.05 eV (2.3%), and more held layers by 0.06 eV (2.9%), where the percentages are of those energies' mean size.", "series": ["Thermal ALD on Ir(111) with H2O, in which the metal's precursor changes", "Thermal ALD on Ir(111) from Ir(MeCp)(chd), in which the co-reactant changes", "Thermal ALD from Ir(MeCp)(chd) and H2O, in which the film or its face changes"], "conditions": "Ir(MeCp)(chd) at 10 Pa for 2 s, then H2O at 100 Pa for 10 s, each followed by 5 s in vacuum.", "method": {"slab": "The slab was cut from the crystal at rev-vdW-DF2's lattice (a = 3.859 Å), and is 11.1 Å thick, with its lowest 67% of atoms held.", "dft": "Plane-wave PAW DFT in our DFT code. Each adsorbed fragment and each step was calculated alone on a slab about 11 to 14 Å wide. Learned potentials proposed poses and paths, and rev-vdW-DF2 gave the structures and the adsorbates' harmonic vibrations. r²SCAN+rVV10, optB88-vdW and RPBE are single points on those. optB88-vdW is close kin to rev-vdW-DF2, so their agreement shows little. RPBE has no dispersion, and can leave a molecule unbound on those structures, which acts as a false barrier to its landing, so its kinetics means little for bulky precursors.", "network": "The steps were listed by rule: the loss of each ligand, the scissions of small fragments, chosen transfers of H and of ligands, and the ways to volatile products. A step outside that list may be faster. A metal complex or silane that any of our cycles doses is taken only in the pose in which it lands, even where a step makes it on the face. Some have a form that is lower by 0.2 to about 2 eV, so such a step can be far too slow. A larger ligand breaks down only by the one or two routes that a rough search with the learned potential PET-MAD found easiest, and takes H in one order. That choice matters: for one Ru precursor, adding other cycles' carbon fragments cut the growth 7 to 600 times, and the precursor's own deposition thousands of times.", "rates": "Harmonic transition-state theory, on the adsorbates' own modes less a saddle's lowest, with those under 50 cm⁻¹ raised to that, and ideal gases with their full entropy. There's no tunnelling, and equivalent paths count once. Diffusion and a molecule's landing in its adsorbed state are assumed to have no barrier. An atom joins or leaves a solid, with no barrier, as a bare adatom. On a flat face a lone one usually lies well above the solid, so the last ligand may leave more easily at a real step or island. A metal atom can also do so with one of the face's O, as at a kink, and in a further run with one halogen. Either can give etching, which may or may not be real. Where DFT's layers of a compound film's own elements, or of Al or Zn, gather into islands, atoms also pass straight between those and the solids, which can speed etching as well as growth, though a step's values are a lone adatom's. Other atoms first have to leave theirs.", "simulation": "Our own mean-field rate equations, with 15 sites a nm² and nothing fitted to measurements, ran from the clean face for up to 100 cycles. Residues can go on building up for thousands, so even a growth that isn't marked as still changing may later fall, or stop. By-products never return, one with a metal, Si or B but no C or H leaves no faster than its vapour pressure in that functional allows (where it isn't also a reactant, and the calculated solids and 100 Pa of O2 can make it up; RPBE's is often many powers of ten above the others', and can give false etching), and the face keeps its structure. In a cycle, residues stay on top and block the face, and a solid that their chemical potentials favour is only noted. The precursor was also run by itself, on the steps that all its cycles on this face share, and once more with its metal's carbides, nitrides, oxides and phosphides free to grow and one atomic layer of the film within reach. Any carbon of its own can also become graphite, with no barrier, in a third such run, and in no other. In those three its own O, and its N except on a nitride, are crowded as its other fragments are. No other solid has a surface of its own, so the model can miss the growth of an oxide that ends a real window. The cycles ended sooner only where they repeated exactly, or were very slow to integrate. Any others are marked as still changing if their deposit varied by over 5% plus 0.005 atoms a nm² in the last 30, unless they swing. A swing's mean can depend on the time steps. Bare foreign adatoms that are under 1e-20 a site name no solid, unless the face also holds islands of them, or bare carbon chains.", "crowding": "A fragment's binding weakens as in DFT's layers of it, or of one with the same two or more atoms other than H, and steeply beyond the densest, which a small cell can make too sharp for a large ligand. Any other, and NH3, is raised by the layer's spreading pressure times its van der Waals footprint, and if it's volatile by at most its binding. Any attraction in DFT's layers is left out, unless single atoms gather into islands. A gas with a calculated vapour pressure counts as volatile above 1e-4 Pa, a sharp switch that can itself start or stop the growth. Only this cycle's own layers lend their curves, so another cycle on this face may crowd the same fragment differently. A molecule that may lie on top of the layer takes almost no room, so one that evaporates slowly can pile up past a layer. A metal complex's saddle is raised as its reactants are, and any other by the mean of its two sides. There are no hydrogen bonds between unlike species, so NH3 and H2O are hindered too much. In 5678 of our rev-vdW-DF2 calculations of a fragment or a saddle in a layer of another, made after this rule was chosen, the mean rise was 0.52 eV, and 0.80 eV by this rule, whose mean error was 0.50 eV (77% of the rises' mean size). 40% of those layers were of O, CO, Cl or F, and 75% on pure metals. A full layer can jam, since a step's products need their whole size in it, which can give a false lack of growth. Growth can be very sensitive to those sizes: making one residue 7% smaller cut one cycle's a hundredfold, and giving fragments that differ only in H their own sizes, in place of one, moved some onsets by over 200 K, in several functionals alike. The model also assumes that H crowds only H, that bare metal atoms crowd only each other, that a co-reactant's own O, N, halogen, Si, B, Al or Zn species crowd only each other (but for O beside a halide or oxide precursor), and that all the rest crowd each other. In DFT's layers those groups do crowd each other. The assumption stands in for a real layer's defects and for reactions on top of it, so the groups' amounts can add up to more than a real face holds. One further run has a single group. Where a layer was calculated in two cells, and its lone fragment binds more strongly in the wider one than in the narrower, that gain counts as part of the crowding here, also for the fragments that take its curve, and so isn't in the printed steps."}, "checks_against_measurements": ["This model missed our pass mark against published processes (70% of each outcome right, and temperatures within 50 K, better than guessing their median and 75% in order). So did an earlier version, whose cases guided its changes. It ran at its own doses, on flat faces, and is fitted to no case, but wasn't built blind to any. Growth counted, self-limited or not, at any temperature that the paper tried, unless one foreign solid stayed favoured. The figures are rev-vdW-DF2's. Its new cases are too few for a pass. Of 6 processes that grew the metal, it grew it in 3, but all of those are just old cases with one more dose. In 6 that grew an oxide or a nitride, it grew no metal, but nothing else either. For 7 precursors, its temperatures of decomposition were a mean 219 K from the published ones (42% of the absolute temperature; +162 K with its sign), or 120 K (23%; +40 K) if their carbon can become graphite, against 85 K for guessing their median. Many of the published ones are only upper bounds, and one is disputed. On the old cases, which are no test of the changes, it grew the metal in 19 of the 24 that did (RPBE in 4, and rev-vdW-DF2 in 2 if every adsorbate crowds every other), and wrongly in 3 of the 11 that didn't. It was off by 78 K (16%; +58 K) in 18 lowest reported temperatures of growth, against 47 K for guessing, and by 267 K (50%; +255 K) in 8 of decomposition, or 126 K (24%; +37 K) with graphite, against 86 K. Temperatures outside 50 to 650 °C count as those ends, and without graphite 9 of the 15 precursors didn't decompose below 650 °C. Most of the processes that grew the metal burn the ligands of Ru, Rh or Ir, and none confirms the model's growth from a chloride, or of a silicide or an aluminide.", "Against the tabulated enthalpies of 26 whole reactions of 12 precursors (halides, carbonyls and RuO₄), for each molecule of precursor, the mean absolute error was 1.57 eV (47% of the mean size) in rev-vdW-DF2, 1.59 (47%) in r²SCAN+rVV10, 1.94 (57%) in optB88-vdW and 1.76 (52%) in RPBE. Every one was too far uphill in every method, so the methods' spread doesn't show this error. VASP repeated three of them in all but RPBE, and was a further 0.05 to 0.36 eV uphill (2% to 13% of the error). In rev-vdW-DF2, 93 differences between them of over 0.3 eV (5.1 on average) were 15% off, and 95% had the right sign. So rev-vdW-DF2 missed our pass mark (0.5 eV and 15%). For 3 that burn two precursors' ligands, the mean absolute error was 5.53 eV (8.9% of the mean size) in rev-vdW-DF2, 4.46 (7.1%) in r²SCAN+rVV10, 5.67 (9.1%) in optB88-vdW and 4.88 (7.8%) in RPBE. So rev-vdW-DF2 missed our pass mark (the same).", "Against 15 barriers of small molecules on Ru, Rh, Ir and NiAl, derived from measurements (three are those of functionals that match molecular beams, one of them RPBE), the mean absolute error was 0.41 eV (46% of the mean size) in rev-vdW-DF2, 0.50 (55%) in r²SCAN+rVV10, 0.35 (39%) in optB88-vdW and 0.16 (18%) in RPBE. On average rev-vdW-DF2 put the 7 from the gas 0.56 eV (77%) too low, the 5 splittings on the surface 0.29 eV (31%) too low and the 3 recombinations 0.28 eV (22%) too high. In rev-vdW-DF2, 29 differences between them of over 0.2 eV (0.87 on average) were 58% off, and 86% had the right sign. So rev-vdW-DF2 missed our pass mark (0.2 eV and 25%, with differences under 50% off and 85% right in sign). RPBE met it. Trends between faces are barely tested. No measured case had a halogen, a precursor or a large ligand, or was on Mo or a silicide.", "Against 9 binding energies of H, O and small molecules on Ru, Rh and Ir, derived from measurements, the mean absolute error was 0.33 eV (29% of the mean size) in rev-vdW-DF2, 0.49 (43%) in r²SCAN+rVV10, 0.33 (29%) in optB88-vdW and 0.29 (25%) in RPBE. In rev-vdW-DF2, all of them were too strong. RPBE's error is mostly that of NH₃ and two alkanes, which it binds too weakly or not at all. In rev-vdW-DF2, 7 differences between them of over 0.2 eV (0.61 on average) were 25% off, and 100% had the right sign. So rev-vdW-DF2 missed our pass mark (0.2 eV and 25%, with differences under 50% off and 85% right in sign). Trends between faces are barely tested. No measured case had a halogen, a precursor or a large ligand, or was on Mo or a compound."], "this_network": {"fragments": 78, "steps": {"with a saddle": 103, "with an estimated top": 4}, "layers": 12}, "how_steps_are_given": "Each functional's list is the reaction energy and the barrier (electronic, in eV), and log10 of the rate constant per second at 200, 300 and 400 °C. All are for the bare face, and count from reactants that lie apart, so crowding changes them. A rate is the constant times each reactant's coverage, and a landing's is for one site at its dose's pressure. The bonds and the prefactor are rev-vdW-DF2's, and the prefactor goes with the electronic barrier at 300 °C. The lists of fastest steps rank only scissions, chosen transfers and desorption, and not additions or most other reverse steps, which may be faster.", "cycle": {"simulation": "rev-vdW-DF2's at 400 °C", "outcome": "self-limited growth", "its last cycle's balance for each Ir atom, to two figures, without traces but with side reactions, which an endless supply of gas can make huge": "Ir(MeCp)(chd)(g) + 20 H2O(g) → Ir(s) + 0.31 C6H6(g) + 9.9 CO2(g) + 0.21 CO(g) + 27 H2(g)", "route": "One closed route along that cycle's net flows, for one unit of Ir. Others run beside it, so its net reaction needn't be the balance.", "net": {"reaction": "Ir(MeCp)(chd)(g) + 24 H2O(g) → Ir(s) + 12 CO2(g) + 63/2 H2(g)", "electronic energy, and free energy at 200, 300 and 400 °C with each gas at 1 bar, in eV": {"rev-vdW-DF2": [10.22, -4.74, -6.7, -8.76], "r²SCAN+rVV10": [12.7, -2.27, -4.23, -6.28], "optB88-vdW": [8.88, -6.09, -8.05, -10.1], "RPBE": [9.21, -5.76, -7.72, -9.77]}, "agreement": "The functionals agree on the sign at 300 °C, where they differ by up to 3.82 eV, or 57% of its mean size.", "by_other_methods": {"about": "Enthalpy at 298 K, partly from measurement. The gases and the solid's free atoms are in each method, in Gaussians, with rev-vdW-DF2's vibrations. The atoms condense by their elements' measured enthalpies of sublimation (CRC Handbook, 2000), and a compound forms from its elements in rev-vdW-DF2. It has no spin–orbit coupling, whose lowering of a heavy atom would put deposition further downhill. No rate or simulation uses it. Against the tabulated enthalpies of 12 reductions of gaseous halides and oxides by H₂, the mean absolute error was 0.46 eV (20% of the mean size) in ωB97M-V, 0.55 (23%) in ωB97M(2) and 0.35 (15%) in CCSD(T). So ωB97M-V missed our pass mark (0.5 eV and 15%). On the 26 reactions by which the slabs' methods were checked, the mean absolute error was 0.72 eV (21% of the mean size) in ωB97M-V, 0.85 (25%) in ωB97M(2) and 0.32 (9.4%) in CCSD(T). On the 3 that burn ligands, the mean absolute error was 1.68 eV (2.7% of the mean size) in ωB97M-V, 1.68 (2.7%) in ωB97M(2) and 0.32 (2.1%) in CCSD(T) (on the 1 that gave a value). No scored case had Rh or Ir.", "enthalpy_at_25_°C_eV": {"CCSD(T)": 9.85, "ωB97M-V": 9.66, "ωB97M(2)": 9.55}}}, "doses": [{"dose": "Ir(MeCp)(chd)", "sum": "Ir(MeCp)(chd)(g) → Ir(s) + 2 CCHCHCHC* + 9/2 H2(g) + 2 C*", "steps": [{"step": "Ir(MeCp)(chd)(g) → Ir(MeCp)(chd)*", "rev-vdW-DF2": [-1.18, 0.0, 3.6, 3.6, 3.6], "r²SCAN+rVV10": [-1.57, 0.0, 3.6, 3.6, 3.6], "optB88-vdW": [-1.26, 0.0, 3.6, 3.6, 3.6], "RPBE": [0.53, 0.53, -7.6, -6.5, -5.7]}, {"step": "Ir(MeCp)(chd)* → Ir(chd)* + (MeCp)*", "note": "Its top isn't a converged saddle, but is held where a learned potential's was.", "rev-vdW-DF2": [-2.94, 0.32, 9.7, 10.1, 10.4], "r²SCAN+rVV10": [-3.18, 0.25, 10.5, 10.8, 11.0], "optB88-vdW": [-2.81, 0.43, 8.5, 9.1, 9.6], "RPBE": [-2.25, 1.01, 2.3, 4.0, 5.2], "log10_prefactor": 12.9}, {"step": "Ir(chd)* → Ir(cyclo[CH2CHCHCHCHCH])* + H*", "rev-vdW-DF2": [-0.08, 0.57, 8.1, 8.8, 9.4], "r²SCAN+rVV10": [-0.14, 0.59, 7.8, 8.7, 9.2], "optB88-vdW": [-0.04, 0.58, 8.0, 8.8, 9.3], "RPBE": [0.04, 0.87, 4.9, 6.2, 7.2], "bonds_at_the_saddle": "C–H 1.53 Å", "log10_prefactor": 13.9}, {"step": "Ir(cyclo[CH2CHCHCHCHCH])* → Ir* + cyclo[CH2CHCHCHCHCH]*", "rev-vdW-DF2": [0.1, 0.68, 4.5, 5.6, 6.4], "r²SCAN+rVV10": [0.0, 0.62, 5.2, 6.2, 6.9], "optB88-vdW": [0.19, 0.78, 3.5, 4.8, 5.7], "RPBE": [0.91, 1.55, -4.7, -2.0, -0.1], "bonds_at_the_saddle": "Ir–C 2.31 Å", "log10_prefactor": 11.6}, {"step": "cyclo[CH2CHCHCHCHCH]* → C6H6* + H*", "rev-vdW-DF2": [-0.47, 0.44, 9.3, 9.9, 10.4], "r²SCAN+rVV10": [-0.54, 0.41, 9.6, 10.2, 10.6], "optB88-vdW": [-0.41, 0.54, 8.2, 9.0, 9.6], "RPBE": [-0.35, 0.55, 8.1, 9.0, 9.6], "bonds_at_the_saddle": "C–H 1.50 Å", "log10_prefactor": 13.8}, {"step": "(MeCp)* → cyclo[C(CH2)CHCHCHCH]* + H*", "rev-vdW-DF2": [-0.49, 0.51, 9.1, 9.9, 10.4], "r²SCAN+rVV10": [-0.62, 0.43, 9.9, 10.5, 11.0], "optB88-vdW": [-0.43, 0.61, 8.0, 9.0, 9.6], "RPBE": [-0.32, 0.66, 7.5, 8.5, 9.3], "bonds_at_the_saddle": "C–H 1.38 Å", "log10_prefactor": 14.3}, {"step": "cyclo[C(CH2)CHCHCHCH]* → cyclo[C(CH)CHCHCHCH]* + H*", "rev-vdW-DF2": [0.59, 1.1, 2.6, 4.4, 5.7], "r²SCAN+rVV10": [0.54, 1.11, 2.6, 4.4, 5.7], "optB88-vdW": [0.68, 1.21, 1.4, 3.4, 4.9], "RPBE": [0.67, 1.19, 1.7, 3.7, 5.1], "bonds_at_the_saddle": "C–H 1.51 Å", "log10_prefactor": 14.1}, {"step": "C6H6* → cyclo[CCHCHCHCHCH]* + H*", "rev-vdW-DF2": [0.56, 1.2, 2.2, 4.2, 5.7], "r²SCAN+rVV10": [0.47, 1.16, 2.6, 4.5, 5.9], "optB88-vdW": [0.62, 1.29, 1.2, 3.4, 4.9], "RPBE": [0.6, 1.26, 1.6, 3.7, 5.2], "bonds_at_the_saddle": "C–H 1.58 Å", "log10_prefactor": 14.7}, {"step": "cyclo[C(CH)CHCHCHCH]* → cyclo[C(C)CHCHCHCH]* + H*", "rev-vdW-DF2": [0.02, 0.63, 7.7, 8.7, 9.4], "r²SCAN+rVV10": [-0.04, 0.61, 8.0, 8.9, 9.6], "optB88-vdW": [0.08, 0.71, 6.9, 8.0, 8.8], "RPBE": [0.07, 0.69, 7.1, 8.2, 9.0], "bonds_at_the_saddle": "C–H 1.49 Å", "log10_prefactor": 14.3}, {"step": "cyclo[CCHCHCHCHCH]* → cyclo[CCCHCHCHCH]* + H*", "rev-vdW-DF2": [0.26, 1.01, 3.8, 5.6, 6.9], "r²SCAN+rVV10": [0.37, 1.17, 2.1, 4.2, 5.7], "optB88-vdW": [0.09, 0.84, 5.6, 7.1, 8.1], "RPBE": [-0.25, 0.51, 9.1, 10.0, 10.7], "bonds_at_the_saddle": "C–H 1.23 Å", "log10_prefactor": 14.5}, {"step": "cyclo[CCCHCHCHCH]* → CCHCHCHCHC*", "rev-vdW-DF2": [-0.6, 1.0, 3.3, 5.1, 6.3], "r²SCAN+rVV10": [-0.85, 1.04, 2.9, 4.7, 6.0], "optB88-vdW": [-0.36, 1.08, 2.5, 4.4, 5.7], "RPBE": [-0.09, 1.03, 3.0, 4.8, 6.1], "bonds_at_the_saddle": "C–C 1.85 Å", "log10_prefactor": 13.9}, {"step": "cyclo[C(C)CHCHCHCH]* → cyclo[C(C)CCHCHCH]* + H*", "rev-vdW-DF2": [0.34, 0.98, 4.6, 6.3, 7.4], "r²SCAN+rVV10": [0.34, 1.02, 4.2, 5.9, 7.1], "optB88-vdW": [0.28, 0.96, 4.9, 6.5, 7.6], "RPBE": [0.17, 0.84, 6.1, 7.5, 8.5], "bonds_at_the_saddle": "C–H 1.47 Å", "log10_prefactor": 14.9}, {"step": "cyclo[C(C)CCHCHCH]* → CCHCHCHCC*", "rev-vdW-DF2": [-0.29, 0.95, 4.1, 5.8, 7.0], "r²SCAN+rVV10": [-0.3, 1.03, 3.2, 5.1, 6.4], "optB88-vdW": [-0.37, 0.93, 4.3, 6.0, 7.2], "RPBE": [-0.51, 0.8, 5.7, 7.1, 8.2], "bonds_at_the_saddle": "C–C 1.96 Å", "log10_prefactor": 14.2}, {"step": "CCHCHCHCHC* → CCHCHCHCC* + H*", "rev-vdW-DF2": [0.47, 1.58, -1.3, 1.4, 3.4], "r²SCAN+rVV10": [0.55, 1.74, -3.0, 0.0, 2.2], "optB88-vdW": [0.34, 1.5, -0.5, 2.1, 4.0], "RPBE": [0.12, 1.29, 1.7, 4.0, 5.5], "bonds_at_the_saddle": "C–H 1.41 Å", "log10_prefactor": 15.3}, {"step": "CCHCHCHCC* → CCHCHCHC* + C*", "times": "2", "rev-vdW-DF2": [-0.56, 0.9, 4.0, 5.6, 6.7], "r²SCAN+rVV10": [-0.75, 0.92, 3.8, 5.4, 6.6], "optB88-vdW": [-0.4, 1.0, 3.0, 4.8, 6.0], "RPBE": [-0.23, 1.04, 2.5, 4.4, 5.7], "bonds_at_the_saddle": "C–C 1.92 Å", "log10_prefactor": 13.5}, {"step": "2 H* → H2*", "times": "9/2", "rev-vdW-DF2": [0.96, 1.01, 4.0, 6.0, 7.3], "r²SCAN+rVV10": [1.18, 1.19, 2.2, 4.4, 6.0], "optB88-vdW": [0.88, 0.95, 4.7, 6.5, 7.8], "RPBE": [0.77, 0.93, 4.9, 6.7, 7.9], "bonds_at_the_saddle": "H–H 0.76 Å", "log10_prefactor": 14.9}, {"step": "H2* → H2(g)", "times": "9/2", "rev-vdW-DF2": [0.05, 0.05, 11.1, 11.0, 11.0], "r²SCAN+rVV10": [0.06, 0.06, 11.0, 10.9, 10.9], "optB88-vdW": [0.06, 0.06, 11.0, 10.9, 10.9], "RPBE": [-0.02, 0.0, 11.8, 11.6, 11.5], "log10_prefactor": 11.4}, {"step": "Ir* → Ir(s)", "reaction_energy_eV": {"rev-vdW-DF2": -1.83, "r²SCAN+rVV10": -1.93, "optB88-vdW": -1.73, "RPBE": -1.72}}]}, {"dose": "H2O", "sum": "2 CCHCHCHC* + 24 H2O(g) + 2 C* → 12 CO2(g) + 27 H2(g)", "steps": [{"step": "CCHCHCHC* → CHCHCHC* + C*", "times": "2", "rev-vdW-DF2": [0.59, 1.66, -4.9, -1.9, 0.2], "r²SCAN+rVV10": [0.45, 1.64, -4.8, -1.8, 0.3], "optB88-vdW": [0.71, 1.67, -5.1, -2.1, 0.1], "RPBE": [0.73, 1.72, -5.6, -2.5, -0.3], "bonds_at_the_saddle": "C–C 2.58 Å", "log10_prefactor": 12.6}, {"step": "CHCHCHC* → CCHCHC* + H*", "times": "2", "rev-vdW-DF2": [-0.28, 0.32, 11.0, 11.4, 11.7], "r²SCAN+rVV10": [-0.36, 0.27, 11.6, 11.9, 12.1], "optB88-vdW": [-0.21, 0.43, 9.9, 10.5, 11.0], "RPBE": [-0.22, 0.39, 10.3, 10.8, 11.2], "bonds_at_the_saddle": "C–H 1.46 Å", "log10_prefactor": 14.3}, {"step": "CCHCHC* → CHCHC* + C*", "times": "2", "rev-vdW-DF2": [0.53, 1.65, -3.9, -0.9, 1.2], "r²SCAN+rVV10": [0.42, 1.69, -4.3, -1.3, 0.9], "optB88-vdW": [0.54, 1.65, -4.0, -0.9, 1.2], "RPBE": [0.57, 1.69, -4.3, -1.2, 0.9], "bonds_at_the_saddle": "C–C 2.13 Å", "log10_prefactor": 13.6}, {"step": "CHCHC* → CHC* + CH*", "times": "2", "rev-vdW-DF2": [0.0, 1.27, 0.6, 2.9, 4.5], "r²SCAN+rVV10": [-0.08, 1.32, 0.2, 2.5, 4.1], "optB88-vdW": [0.05, 1.3, 0.4, 2.7, 4.3], "RPBE": [0.01, 1.29, 0.5, 2.8, 4.4], "bonds_at_the_saddle": "C–C 2.00 Å", "log10_prefactor": 14.1}, {"step": "H2O(g) → H2O*", "times": "24", "rev-vdW-DF2": [-0.53, 0.0, 5.3, 5.2, 5.2], "r²SCAN+rVV10": [-0.7, 0.0, 5.3, 5.2, 5.2], "optB88-vdW": [-0.52, 0.0, 5.3, 5.2, 5.2], "RPBE": [-0.08, 0.0, 3.5, 3.5, 3.6]}, {"step": "CHC* → CH* + C*", "times": "2", "rev-vdW-DF2": [-0.72, 0.72, 5.1, 6.4, 7.3], "r²SCAN+rVV10": [-0.79, 0.73, 5.1, 6.4, 7.3], "optB88-vdW": [-0.68, 0.74, 5.0, 6.3, 7.2], "RPBE": [-0.65, 0.76, 4.8, 6.1, 7.1], "bonds_at_the_saddle": "C–C 2.29 Å", "log10_prefactor": 12.8}, {"step": "H2O* → OH* + H*", "times": "24", "rev-vdW-DF2": [0.23, 0.79, 5.2, 6.3, 7.1], "r²SCAN+rVV10": [0.18, 0.86, 4.5, 5.7, 6.6], "optB88-vdW": [0.23, 0.81, 5.0, 6.2, 7.0], "RPBE": [0.38, 0.87, 4.4, 5.7, 6.6], "bonds_at_the_saddle": "O–H 1.48 Å", "log10_prefactor": 13.3}, {"step": "CH* → C* + H*", "times": "4", "rev-vdW-DF2": [0.47, 1.1, 2.6, 4.5, 5.8], "r²SCAN+rVV10": [0.37, 1.05, 3.2, 4.9, 6.2], "optB88-vdW": [0.5, 1.17, 1.9, 3.9, 5.3], "RPBE": [0.54, 1.17, 1.9, 3.9, 5.3], "bonds_at_the_saddle": "C–H 1.53 Å", "log10_prefactor": 14.2}, {"step": "OH* + C* → COH*", "times": "12", "rev-vdW-DF2": [-0.81, 0.9, 3.6, 5.3, 6.5], "r²SCAN+rVV10": [-0.68, 1.03, 2.3, 4.2, 5.5], "optB88-vdW": [-0.81, 0.89, 3.7, 5.4, 6.6], "RPBE": [-1.01, 0.8, 4.7, 6.2, 7.2], "bonds_at_the_saddle": "C–O 2.12 Å", "log10_prefactor": 13.2}, {"step": "COH* → CO* + H*", "times": "12", "rev-vdW-DF2": [-0.7, 1.08, 2.9, 4.6, 5.8], "r²SCAN+rVV10": [-0.79, 1.15, 2.1, 4.0, 5.3], "optB88-vdW": [-0.8, 1.11, 2.5, 4.3, 5.6], "RPBE": [-0.86, 1.13, 2.3, 4.1, 5.4], "bonds_at_the_saddle": "O–H 1.33 Å", "log10_prefactor": 14.1}, {"step": "OH* → H* + O*", "times": "12", "rev-vdW-DF2": [-0.26, 0.92, 4.7, 6.2, 7.2], "r²SCAN+rVV10": [-0.29, 1.03, 3.5, 5.2, 6.4], "optB88-vdW": [-0.25, 0.96, 4.4, 5.9, 7.0], "RPBE": [-0.2, 0.97, 4.2, 5.8, 6.8], "bonds_at_the_saddle": "O–H 1.43 Å", "log10_prefactor": 14.3}, {"step": "CO* + O* → CO2*", "times": "12", "rev-vdW-DF2": [0.8, 1.28, -0.9, 1.5, 3.2], "r²SCAN+rVV10": [0.99, 1.42, -2.3, 0.4, 2.2], "optB88-vdW": [0.75, 1.3, -1.0, 1.4, 3.0], "RPBE": [0.36, 1.35, -1.5, 1.0, 2.7], "bonds_at_the_saddle": "O–C 1.76 Å", "log10_prefactor": 12.8}, {"step": "CO2* → CO2(g)", "times": "12", "rev-vdW-DF2": [0.17, 0.17, 12.3, 12.5, 12.6], "r²SCAN+rVV10": [0.26, 0.26, 11.4, 11.7, 11.9], "optB88-vdW": [0.22, 0.22, 11.8, 12.0, 12.2], "RPBE": [-0.1, 0.0, 13.0, 13.1, 13.1], "log10_prefactor": 14.0}, {"step": "2 H* → H2*", "times": "27", "values": "as above"}, {"step": "H2* → H2(g)", "times": "27", "values": "as above"}]}]}, "competing_reactions": {"fastest_steps_of_each_reactant_and_ligand": {"Ir(MeCp)(chd)*": [{"step": "Ir(MeCp)(chd)* → Ir(chd)* + (MeCp)*", "values": "as above"}, {"step": "Ir(MeCp)(chd)* → Ir(cyclo[CH2CHCHCHCHCH])(MeCp)* + H*", "rev-vdW-DF2": [-2.83, 0.49, 8.9, 9.8, 10.4], "r²SCAN+rVV10": [-3.16, 0.63, 7.4, 8.5, 9.3], "optB88-vdW": [-2.6, 0.49, 9.0, 9.8, 10.4], "RPBE": [-1.2, 0.03, 13.0, 13.1, 13.1], "bonds_at_the_saddle": "C–H 1.60 Å", "log10_prefactor": 14.1}, {"step": "Ir(MeCp)(chd)* → Ir(cyclo[C(CH2)CHCHCHCH])(chd)* + H*", "rev-vdW-DF2": [-2.82, 0.6, 7.7, 8.8, 9.5], "r²SCAN+rVV10": [-3.1, 0.62, 7.5, 8.6, 9.3], "optB88-vdW": [-2.63, 0.71, 6.6, 7.8, 8.7], "RPBE": [-1.71, 0.58, 8.0, 9.0, 9.7], "bonds_at_the_saddle": "C–H 1.44 Å", "log10_prefactor": 14.1}, {"step": "Ir(MeCp)(chd)* → Ir(MeCp)(chd)(g)", "rev-vdW-DF2": [1.18, 1.18, 5.9, 8.1, 9.6], "r²SCAN+rVV10": [1.57, 1.57, 1.8, 4.6, 6.6], "optB88-vdW": [1.26, 1.26, 5.0, 7.3, 8.9], "RPBE": [-0.53, 0.0, 13.0, 13.1, 13.1], "log10_prefactor": 18.5}], "H2O*": [{"step": "H2O* → H2O(g)", "rev-vdW-DF2": [0.53, 0.53, 10.0, 10.8, 11.3], "r²SCAN+rVV10": [0.7, 0.7, 8.2, 9.3, 10.1], "optB88-vdW": [0.52, 0.52, 10.1, 10.9, 11.4], "RPBE": [0.08, 0.08, 13.0, 13.1, 13.1], "log10_prefactor": 15.5}, {"step": "H2O* + O* → 2 OH*", "rev-vdW-DF2": [0.49, 0.49, 6.8, 7.7, 8.4], "r²SCAN+rVV10": [0.47, 0.47, 7.0, 7.9, 8.5], "optB88-vdW": [0.48, 0.48, 6.8, 7.8, 8.4], "RPBE": [0.58, 0.58, 5.8, 6.9, 7.7], "bonds_at_the_saddle": "O–H 1.23 Å, H–O 1.20 Å", "log10_prefactor": 12.0}, {"step": "H2O* → OH* + H*", "values": "as above"}], "(MeCp)*": [{"step": "(MeCp)* → cyclo[C(CH2)CHCHCHCH]* + H*", "values": "as above"}], "chd*": [{"step": "chd* → cyclo[CH2CHCHCHCHCH]* + H*", "rev-vdW-DF2": [-0.48, 0.44, 9.2, 9.8, 10.3], "r²SCAN+rVV10": [-0.6, 0.4, 9.6, 10.2, 10.6], "optB88-vdW": [-0.42, 0.53, 8.2, 9.0, 9.6], "RPBE": [-0.35, 0.56, 7.9, 8.8, 9.4], "bonds_at_the_saddle": "C–H 1.48 Å", "log10_prefactor": 13.7}, {"step": "chd* → chd(g)", "rev-vdW-DF2": [2.53, 2.53, -7.9, -3.2, 0.0], "r²SCAN+rVV10": [2.96, 2.96, -12.5, -7.0, -3.3], "optB88-vdW": [2.38, 2.38, -6.3, -1.9, 1.1], "RPBE": [0.81, 0.81, 10.5, 11.9, 12.9], "log10_prefactor": 19.0}]}, "the_precursor_alone": {"about": "One dose and purge of the precursor on the clean face at 400 °C, in rev-vdW-DF2's simulation.", "gases_given_off_less_taken_up_per_nm2": {"H2(g)": 6.2, "Ir(MeCp)(chd)(g)": -1.7, "C6H6(g)": 0.55}, "left_on_each_nm2": {"CCHCHCHC*": 2.6, "CCHCHC*": 0.82, "C*": 0.56}, "one_of_its_routes": "Ir(MeCp)(chd)(g) → Ir(s) + C6H6(g) + CCHCHCHC* + 3 H2(g) + C*", "steps": [{"step": "Ir(MeCp)(chd)(g) → Ir(MeCp)(chd)*", "values": "as above"}, {"step": "Ir(MeCp)(chd)* → Ir(chd)* + (MeCp)*", "values": "as above"}, {"step": "Ir(chd)* → Ir(cyclo[CH2CHCHCHCHCH])* + H*", "values": "as above"}, {"step": "Ir(cyclo[CH2CHCHCHCHCH])* → Ir* + cyclo[CH2CHCHCHCHCH]*", "values": "as above"}, {"step": "cyclo[CH2CHCHCHCHCH]* → C6H6* + H*", "values": "as above"}, {"step": "(MeCp)* → cyclo[C(CH2)CHCHCHCH]* + H*", "values": "as above"}, {"step": "cyclo[C(CH2)CHCHCHCH]* → cyclo[C(CH)CHCHCHCH]* + H*", "values": "as above"}, {"step": "C6H6* → C6H6(g)", "rev-vdW-DF2": [2.29, 2.29, -6.0, -1.8, 1.1], "r²SCAN+rVV10": [2.73, 2.73, -10.8, -5.8, -2.3], "optB88-vdW": [2.04, 2.04, -3.4, 0.3, 2.9], "RPBE": [0.5, 0.5, 13.0, 13.1, 13.1], "log10_prefactor": 18.3}, {"step": "cyclo[C(CH)CHCHCHCH]* → cyclo[C(C)CHCHCHCH]* + H*", "values": "as above"}, {"step": "cyclo[C(C)CHCHCHCH]* → cyclo[C(C)CCHCHCH]* + H*", "values": "as above"}, {"step": "cyclo[C(C)CCHCHCH]* → CCHCHCHCC*", "values": "as above"}, {"step": "CCHCHCHCC* → CCHCHCHC* + C*", "values": "as above"}, {"step": "2 H* → H2*", "times": "3", "values": "as above"}, {"step": "H2* → H2(g)", "times": "3", "values": "as above"}, {"step": "Ir* → Ir(s)", "values": "as above"}]}, "by_thermodynamics": {"about": "Each reactant's most favourable overall reaction by itself or with the film, whatever its rate, among the calculated solids and this network's gases, by rev-vdW-DF2's free energy at 300 °C.", "Ir(MeCp)(chd)": {"reaction": "Ir(MeCp)(chd)(g) → Ir(s) + 33/4 C(s) + 15/4 CH4(g)", "electronic energy, and free energy at 200, 300 and 400 °C with each gas at 1 bar, in eV": {"rev-vdW-DF2": [-5.45, -7.22, -7.55, -7.87], "r²SCAN+rVV10": [-5.63, -7.41, -7.73, -8.05], "optB88-vdW": [-5.64, -7.41, -7.74, -8.06], "RPBE": [-4.45, -6.23, -6.56, -6.87]}, "agreement": "The functionals agree on the sign at 300 °C, where they differ by up to 1.18 eV, or 16% of its mean size."}, "H2O": "none"}, "decomposition_in_the_gas": {"method": "Single points in Gaussian bases in our DFT code, on PBE0-D3(BJ) structures, for the single steps that a search with the learned potential OrbMol-v2 found likeliest. Saddles have transition-state theory's rates, and bonds that break without one a ceiling, from rejoining at every collision. The rates are for 10 Pa of the vapour in 100 Pa of N2, and are forward ones alone, so less is lost where the products rejoin. Surfaces, chains and routes of several steps aren't counted, and can be far faster. Against 5 measured rates of silanes' and aluminium alkyls' eliminations at high pressure, the rates were off by a mean factor of 18.1 in ωB97M-V, 19.8 in PBE0-D3(BJ) and 86.0 in r²SCAN-D4. As free-energy barriers, in ωB97M-V, 8 differences between them of over 0.2 eV (0.68 on average) were 29% off, and 100% had the right sign. So ωB97M-V missed our pass mark (tenfold, with differences under 50% off and 85% right in sign). No transition metal's rate was checked, nor the slowing at low pressure. These rates aren't in the simulation.", "Ir(MeCp)(chd)": {"fastest_at_400_°C": "Ir(MeCp)(chd) → IrH(chd) + cyclo[C(CH2)CHCHCHCH]", "doubts": ["A cyclic diene can pass its hydrogens to the metal and on to another ligand, or lose them as H2, in several steps, which the total lacks."], "log10 of a ceiling on the calculated channels' forward rate per second at 200, 300 and 400 °C": {"ωB97M-V": [-22.2, -14.9, -9.7], "PBE0-D3(BJ)": [-22.1, -14.8, -9.7], "r²SCAN-D4": [-19.7, -12.8, -7.9], "ωB97M(2)": [-24.3, -16.7, -11.3], "CCSD(T)": [-21.0, -13.8, -8.8]}}, "H2O": {"fastest_at_400_°C": "H2O → OH + H", "log10 of a ceiling on the calculated channels' forward rate per second at 200, 300 and 400 °C": {"ωB97M-V": [-45.4, -36.0, -29.4], "PBE0-D3(BJ)": [-44.1, -35.0, -28.5], "r²SCAN-D4": [-44.1, -34.9, -28.5], "ωB97M(2)": [-45.7, -36.3, -29.6], "CCSD(T)": [-45.7, -36.3, -29.6]}}}}, "simulated_growth": {"about": "Simulated every 25 °C. Growth is the metal's atoms a nm² in the last cycle, and counts from 0.15. It's unlimited, as in chemical vapour deposition, if it's over 30 or if a dose of the precursor by itself still deposits over a quarter as much after 200 to 1,900 s of it, on the shared steps, which lack any traps or routes that this cycle's add. That deposit may then still be changing, by tenfold or more. What one reactant deposits otherwise is named at about that share, and etching is a net loss of the metal. Such rates assume an endless supply of gas. Self-limited growth needn't be saturated, since the cycle may clear the residues that stop a reactant by itself. A window is where growth is self-limited, the metal's share of the deposit is within 9 at.% of the film's, the precursor doesn't go on depositing with its residues, and no foreign solid is named. One is named only if it's favoured at the end of every dose (in unlimited growth, of the precursor's), among the elements and the incomplete set of compounds, nearly all binary, that were calculated. The face also has to hold over one atom a nm² of each of its foreign elements, even if only in whole ligands, so a solid may be favoured within a window too. Of several, the one that gains most for each of its atoms is named, though another may be more stable. Wherever growth passed those tests as self-limited, up to five cycles were also run with the precursor's dose 100 times as long, and likewise with that of any co-reactant with Al or Zn. The precursor's part of a deposit is its metal, and that co-reactant's is all the rest. Unless that part was then under 4.5 atoms a nm², or under 7.5 times the usual growth, whole runs followed with the dose 10 and 100 times as long, and one that swings gives its mean. A rise from one length to the next is steep if each usual dose's length adds over 0.15 atoms a nm², and over a quarter of the usual growth. Growth doesn't count as self-limited where that part passes 45 atoms a nm² (80 for the precursor on a metal, with a co-reactant of Si or B, or with one of Al or Zn where the precursor alone deposits under 0.15) with or after a steep rise, even if it then levels off. Where the hundredfold dose gave under 45, but over 13.5 and over 22.5 times the usual growth, a dose 1,000 times as long was run too, which counts only if its own rise is steep. All those runs start from the clean face, which a longer dose can poison sooner, so a rise can be missed. The amounts are given up to 400 °C, and not for the further runs. All four functionals put every checked deposition from a halide, a carbonyl or RuO4 too far uphill, by about half of its enthalpy's mean size, so a lack of growth, or etching, may be false even where they agree.", "doubt": "The precursor's carbon has no sink in the model's main runs, so any that stays shuts the face, and limits the growth by assumption. A lack of deposition by the precursor alone, or a window's upper end, is therefore no sign that it's stable. In the other limit, if its carbon can also become graphite with no barrier, which may be too easy, the precursor alone first goes on depositing at 425 °C in rev-vdW-DF2. Only bare C atoms and chains become graphite, so any other fragments can jam the face, and delay that by over 100 K. Whether rev-vdW-DF2 has a window rests on which adsorbates are assumed to crowd each other.", "rev-vdW-DF2": {"outcomes": {"50 to 300 °C": "no growth of Ir, with solid C favoured", "325 to 350 °C": "self-limited growth, with solid C favoured", "375 to 650 °C": "self-limited growth"}, "°C": [100, 150, 200, 250, 300, 350, 400], "Ir in a cycle": [0, 0, 0, 0, 0.05, 0.86, 1.9], "Ir from the precursor alone, with no sink for its carbon": [0, 0, 0, 0, 0, 0, 0], "Ir from the precursor alone, if its residues can form solids, and its carbon graphite, with no barrier": [0, 0, 0, 0, 0, 0, 0], "C left in broken ligands by its first dose": [15, 14, 15, 15, 17, 18, 17], "at_300_°C_where_the_cycles_give_no_growth": {"left_on_each_nm2": {"O*": 6.2, "CCHCHCHC*": 3.5, "CCHCHC*": 0.29, "C*": 0.057}, "most_limiting_step": "CCHCHCHC* → CHCHCHC* + C*, in the dose and purge of H2O. Its barrier on the bare face is 1.66 eV. Made ten times faster both ways, it raises the growth a few cycles later from 0.05 to 0.27, the most of 38 tried that pile up no residue. Over the last 20 of 200 more cycles the mean growth is 0.28 with that haste, and 0.05 without."}}, "r²SCAN+rVV10": {"outcomes": {"50 to 275 °C": "no growth of Ir, with solid C favoured", "300 °C": "no growth of Ir", "325 to 650 °C": "self-limited growth"}, "°C": [100, 150, 200, 250, 300, 350, 400], "Ir in a cycle": [0.005, 0, 0, 0, 0.046, 0.71, 1.8], "Ir from the precursor alone, with no sink for its carbon": [0, 0, 0, 0, 0, 0, 0], "Ir from the precursor alone, if its residues can form solids, and its carbon graphite, with no barrier": [0, 0, 0, 0, 0, 0, 0], "still_changing_in_the_last_cycle": "100 °C", "C left in broken ligands by its first dose": [15, 16, 16, 16, 18, 19, 19], "at_300_°C_where_the_cycles_give_no_growth": {"left_on_each_nm2": {"O*": 7.4, "CCHCHCHC*": 3.1, "CCHCHC*": 0.75, "C*": 0.072}, "most_limiting_step": "CCHCHCHC* → CHCHCHC* + C*, in the dose and purge of H2O. Its barrier on the bare face is 1.64 eV. Made ten times faster both ways, it raises the growth a few cycles later from 0.046 to 0.18, the most of 34 tried that pile up no residue. Over the last 20 of 200 more cycles the mean growth is 0.2 with that haste, and 0.046 without."}}, "optB88-vdW": {"outcomes": {"50 to 300 °C": "no growth of Ir, with solid C favoured", "325 to 375 °C": "self-limited growth, with solid C favoured", "400 to 650 °C": "self-limited growth"}, "°C": [100, 150, 200, 250, 300, 350, 400], "Ir in a cycle": [0, 0, 0, 0, 0.052, 0.79, 2.6], "Ir from the precursor alone, with no sink for its carbon": [0.018, 0, 0, 0, 0, 0, 0], "Ir from the precursor alone, if its residues can form solids, and its carbon graphite, with no barrier": [0.025, 0, 0, 0, 0, 0, 1.5], "still_changing_in_the_last_cycle": "100 °C", "C left in broken ligands by its first dose": [13, 16, 16, 17, 18, 19, 18], "at_300_°C_where_the_cycles_give_no_growth": {"left_on_each_nm2": {"O*": 6.9, "CCHCHCHC*": 3.6, "CCHCHC*": 0.26}, "most_limiting_step": "CCHCHCHC* → CHCHCHC* + C*, in the dose and purge of H2O. Its barrier on the bare face is 1.67 eV. Made ten times faster both ways, it raises the growth a few cycles later from 0.052 to 0.3, the most of 30 tried that pile up no residue. Over the last 20 of 200 more cycles the mean growth is 0.32 with that haste, and 0.052 without."}}, "RPBE": {"outcomes": {"50 to 650 °C": "no growth of Ir"}, "°C": [100, 150, 200, 250, 300, 350, 400], "Ir in a cycle": [0, 0, 0, 0, 0, 0, 0], "Ir from the precursor alone, with no sink for its carbon": [0, 0, 0, 0, 0, 0, 0], "Ir from the precursor alone, if its residues can form solids, and its carbon graphite, with no barrier": [0, 0, 0, 0, 0, 0, 0], "C left in broken ligands by its first dose": [0, 0, 0, 0, 0, 0, 0], "at_400_°C_where_the_cycles_give_no_growth": {"left_on_each_nm2": {"O*": 3.9}, "most_limiting_step": "Ir(MeCp)(chd)(g) → Ir(MeCp)(chd)*, in the dose and purge of Ir(MeCp)(chd). Its barrier on the bare face is 0.53 eV. Made ten times faster both ways, it raises the growth a few cycles later from 3e-05 to 5.4e-05, the most of 31 tried that pile up no residue. Over the last 20 of 200 more cycles the mean growth is 5.4e-05 with that haste, and 3e-05 without."}}, "rev-vdW-DF2, if every adsorbate crowds every other": {"50 to 350 °C": "no growth of Ir, with solid C favoured", "375 to 425 °C": "self-limited growth, with solid C favoured", "450 to 650 °C": "self-limited growth"}}, "one_simulated_cycle": {"about": "Cycle 5 of rev-vdW-DF2's simulation at 400 °C, on each nm². Only the largest amounts are given.", "doses": [{"dose": "Ir(MeCp)(chd)", "gases_given_off_less_taken_up": {"H2O(g)": 3.8, "H2(g)": 3.7, "Ir(MeCp)(chd)(g)": -1.9, "CO2(g)": 1.5, "C6H6(g)": 0.58, "CO(g)": 0.38}, "left_after_its_purge": {"CCHCHCHC*": 2.9, "CCHCHC*": 0.61, "C*": 0.48, "O*": 0.34}}, {"dose": "H2O", "gases_given_off_less_taken_up": {"H2(g)": 47, "H2O(g)": -42, "CO2(g)": 17, "CO(g)": 0.021}, "left_after_its_purge": {"O*": 7.6}}]}, "simulated_window_up_to_400_°C": {"rev-vdW-DF2": "375 to 400 °C", "r²SCAN+rVV10": "325 to 400 °C", "optB88-vdW": "400 °C", "RPBE": "none", "agreement": "The functionals disagree on whether there is one.", "rev-vdW-DF2, if every adsorbate crowds every other": "none", "what the precursor's own deposition leaves of each window if its carbon can also become graphite with no barrier": {"rev-vdW-DF2": "375 to 400 °C", "r²SCAN+rVV10": "325 to 400 °C", "optB88-vdW": "none"}, "caveat": "Within rev-vdW-DF2's window, a long dose of the precursor by itself favours solid C. It might go on decomposing on that solid, which the model can't show, so a real window may end far lower.", "solids_within_a_cycle": "At 400 °C rev-vdW-DF2 favours solid C after Ir(MeCp)(chd), by 0.67 eV an atom. The model keeps such atoms on top, for another dose to remove, so a real film may be less pure, or that solid.", "self-limited growth, without the window's other conditions": {"rev-vdW-DF2": "325 to 400 °C", "r²SCAN+rVV10": "325 to 400 °C", "optB88-vdW": "325 to 400 °C", "RPBE": "none"}}}